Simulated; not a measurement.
{"formula": "Li2UPu3S6", "space_group": "C2/m", "property": "band gap", "method": {"name": "HSE06, without phonons or spin–orbit coupling", "program": "dft", "known_error": "In our tests HSE06 left no gap in two magnets that are measured to have one of about 1 eV or more."}, "notes": ["The calculation keeps the crystal's symmetry, so it could miss a gap that needs orbitals or charges to order, or atoms to pair.", "The remaining notes are on the crystal's structure and ground state.", "A partly filled 5f shell has several states in r²SCAN, and a calculation can end in one that is up to 0.1 eV per atom above the lowest, with another gap and another ranking of the magnetic orders. In our tests, r²SCAN's volumes for metals with moments on uranium, plutonium or americium ran from 6% too small to 15% too large.", "The ground state's moments on uranium and plutonium are the spins alone, without the orbital moments that spin–orbit coupling brings. The real moments on uranium and plutonium, and their order, may be quite different, and in many such metals they vanish.", "r²SCAN can give a metal moments that are too large, or that the real one lacks, and can choose the wrong order."], "caution": "Some of these results are doubtful; see the notes after them.", "values": {"band_gap_eV": 0.0}, "structure": {"cell": {"a": 17.268, "b": 3.961, "c": 7.937, "beta": 102.12}, "sites": [["Li", "4i", 0.3236, 0, 0.6414], ["U", "2a", 0, 0, 0], ["Pu", "2c", 0, 0, 0.5], ["Pu", "4i", 0.3318, 0, 0.1765], ["S", "4i", 0.1663, 0, 0.08], ["S", "4i", 0.1679, 0, 0.5741], ["S", "4i", 0.4981, 0, 0.7489]], "relaxed_in": "r²SCAN", "starting_structure": "a calculated one from the Alexandria database"}, "ground_state": {"method": "r²SCAN", "program": "dft", "energy_above_hull_meV_per_atom": 43, "band_gap_eV": 0.0, "band_gap_with_spin_orbit_eV": 0.0, "magnetic_order": "antiferromagnetic", "kind_of_order_is_decided_in_this_method": false}, "notes_on_the_results": {"notes": ["HSE06's state is the lower of two that were found with the d or f orbitals filled differently, by 1 meV per atom.", "The remaining notes are on the crystal's structure and ground state.", "The magnetic order is undecided, since a last start reached a state below the one that is given, and no other orders were tried there.", "Against the structure on which the magnetic orders were first compared, the lowest one's relaxation strains the crystal by up to 1.4% and shifts atoms by up to 0.06 Å.", "Relaxed from the opposed order's symmetrised structure and larger moments, the crystal reaches a state with parallel spins that lies 3.1 meV per U or Pu atom below the state that is given.", "DFT can miss strong correlation in the 5f bands of uranium and plutonium, so the real states at the Fermi level may be quite different.", "Spin–orbit coupling takes the ground state's density of states at the Fermi level from 0.32 to 0.40 per eV per atom."]}, "run_times": {"this_property": ["HSE06 single point with band energies, 2 runs (24 atoms, 30 k-points, bands at 12 k-points, spin-polarised): 45 min to 2.0 h each on 32 vCPUs.", "PBEsol+U single point, 3 runs (24 atoms, 6 k-points, spin-polarised): 16 s to 6.4 min each on 4 vCPUs, summing to 7.0 min.", "PBEsol+U search for the lowest filling of the orbitals (24 atoms, 6 k-points, spin-polarised, light settings): 12 min on 4 vCPUs (Intel Xeon).", "HSE06 single point with band energies, with its SCF unconverged, 5 runs (24 atoms, 30 k-points, bands at 12 k-points, spin-polarised): 3.0 to 5.3 min each on 32 vCPUs (AMD EPYC), summing to 20 min.", "Together these used 99 vCPU-hours."]}}